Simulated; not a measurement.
{"title": "The residual resistivity of TaN (WC type) with C on sites of N, 2.9 for each 100 of all its sites, which is 6% of its N sites: a null result", "composition, at.%": {"Ta": 50.0, "N": 47.1, "C": 2.9}, "the perfect crystal": "TaN (WC type), P-6m2 (187)", "series": ["The residual resistivity of TaN (WC type) with C on sites of N", "The residual resistivity of TaN (WC type) with defects, about 3 for each 100 of all the crystal's sites", "The residual resistivity of nitrides with C on sites of N, about 3 for each 100 of all the crystal's sites"], "method": "The Kubo–Greenwood formula, summed by our own script on the levels and velocities of plane-wave PAW DFT in VASP 6.6.1, in r²SCAN, PBEsol and LDA, all on structures that PBEsol relaxed at 520 eV on 2×2×2 k-points. Each method has one self-consistent run on each cell, on 8 other inequivalent k-points, at 400 eV, with a Gaussian smearing of 0.1 eV and the PBE PAW datasets C, N and Ta. The runs have no spin, and no moments were tried. A periodic cell conducts perfectly by itself, so each one's conductivity, as a mean over directions, was summed with an added scattering rate η of 0.1 to 0.5 eV (a Lorentzian's half width), and fitted to 1/(ρ + aη) + cη. The result is the cells' mean ρ, and the extrapolation is our own. The atoms are at rest, so it leaves out phonons, as well as grain boundaries, surfaces, spin–orbit coupling and localisation beyond the cell.", "structures found by": "Three supercells of different shapes each had 102 Ta and 102 N sites. In each, 6 random N atoms were replaced by C. Each cell was shaken and relaxed on the learned potential PET-MAD, and PBEsol then relaxed its atoms and its cell. The disorder is frozen in, and wasn't annealed. We didn't calculate whether the crystal would hold so much, or would hold it in this form, so a real film may instead have other defects, clusters or a second phase.", "our tests": "We compared about 680 of our results with about 3 defects for each 100 sites, in PBEsol, with the dilute limit by another method and program, which they needn't match exactly. In hosts with ample carriers, about 530 defects with no spin gave a median of 0.99 times that limit, with four fifths between 0.78 and 1.22 times, and all between 0.3 and 2.5. Another 70 weak scatterers, whose limit is under 5 µΩ·cm, gave 0.8 to 2.3 times, and 34 that were run with spin 0.2 to 1.9. In semimetals and other hosts with few carriers, 46 gave 0.1 to 3.3 times. That leaves out the cases that we call unresolved and ten whose guests lay in another place, and no larger amount was compared. The functionals share these errors, so their spread is no bound on them.", "lab check": "This method narrowly passed its lab check on crystals. r²SCAN (or PBEsol, for three with moments) was off by a factor of 1.32 on average, where our limit for passing is 1.35, against the measured residual resistivities of 21 crystals with 2 to 26% of vacancies or solutes. It gave 0.6 to 1.3 times the measured value, but 3.5 times for one nitride whose perfect crystal is unstable. It put in the right order all ten pairs that differ only in amount, and whose measured values differ by over 20%. None had interstitials or exchanged atoms, and none was of NiAl, TiN, Ru, Mo, Rh or Ir.", "results": {"r²SCAN": {"the residual resistivity, in µΩ·cm": null, "what the fit gave, which isn't to be taken as the resistivity, µΩ·cm": 22.1, "the same for the perfect crystal, which should give zero, µΩ·cm": 268.8, "states at the Fermi level, per eV and atom": 0.17}, "PBEsol": {"the residual resistivity, in µΩ·cm": null, "what the fit gave, which isn't to be taken as the resistivity, µΩ·cm": 27.8, "the same for the perfect crystal, which should give zero, µΩ·cm": 179.2, "states at the Fermi level, per eV and atom": 0.19, "the perfect crystal's states there": 0.033}, "LDA": {"the residual resistivity, in µΩ·cm": null, "what the fit gave, which isn't to be taken as the resistivity, µΩ·cm": 27.4, "the same for the perfect crystal, which should give zero, µΩ·cm": 178.3, "states at the Fermi level, per eV and atom": 0.2, "the perfect crystal's states there": 0.033}}, "each element's rough share of the states at the Fermi level within the atoms' spheres, in r²SCAN, %": {"Ta": 93, "N": 6, "C": 1}, "the relaxed cells, in PBEsol": {"density, g/cm³": 15.2, "the perfect crystal's density, g/cm³": 15.2, "swelling over the perfect crystal with as many sites, % by volume (unsure by 0.5 points or more)": 0.3, "the largest principal strain of any cell against the perfect crystal, at equal volumes, % (unsure by up to 2 points)": 0.2, "rms move of the atoms from their sites, Å": 0.01, "shortest and typical distance from an atom of the first element to the nearest of the second, Å": {"C–C": [4.11, 4.67], "C–N": [2.87, 2.87], "C–Ta": [2.21, 2.21], "N–N": [2.85, 2.87], "N–Ta": [2.2, 2.21], "Ta–Ta": [2.86, 2.87]}}, "the first cell": {"vectors, Å": [[8.786, 0.0, -8.61], [5.856, 10.146, 5.738], [7.321, -7.611, 8.61]], "atoms, Å": [["C", 2.93, 3.38, 1.43], ["C", 13.18, -4.23, 1.44], ["C", 8.79, 3.38, -1.43], ["C", 14.65, -1.69, -1.44], ["C", 5.86, 8.45, 4.3], ["C", 16.1, 5.92, 4.3], ["N", 1.46, 0.84, 1.44], ["N", 7.33, -4.23, 7.16], ["N", 5.86, -1.69, 4.29], ["N", 4.39, 0.84, -1.44], ["N", 4.4, 0.84, 1.43], ["N", 4.39, 0.84, 4.3], ["N", 10.25, -4.22, 4.31], ["N", 10.25, -4.23, 7.17], ["N", 8.78, -1.69, 1.44], ["N", 8.79, -1.68, 4.3], ["N", 8.79, -1.69, 7.17], ["N", 7.32, 0.84, -4.3], ["N", 7.31, 0.84, -1.43], ["N", 7.32, 0.84, 1.44], ["N", 7.33, 0.85, 4.3], ["N", 7.33, 0.85, 7.17], ["N", 5.87, 3.38, 1.44], ["N", 5.86, 3.39, 4.31], ["N", 4.4, 5.91, 4.31], ["N", 13.17, -4.22, 4.31], ["N", 5.85, 3.39, -1.44], ["N", 11.7, -1.68, -1.44], ["N", 11.71, -1.68, 1.44], ["N", 11.71, -1.69, 4.31], ["N", 11.72, -1.69, 7.17], ["N", 11.72, -1.69, 10.04], ["N", 10.25, 0.84, -4.31], ["N", 10.25, 0.84, -1.43], ["N", 10.24, 0.84, 1.44], ["N", 10.25, 0.85, 4.31], ["N", 10.25, 0.85, 7.17], ["N", 10.25, 0.85, 10.04], ["N", 8.79, 3.38, 1.44], ["N", 8.79, 3.38, 4.31], ["N", 8.79, 3.38, 7.17], ["N", 7.32, 5.92, 1.43], ["N", 7.33, 5.91, 4.3], ["N", 7.32, 5.91, 7.18], ["N", 16.11, -4.23, 1.44], ["N", 8.79, 3.39, -4.3], ["N", 14.65, -1.68, 1.44], ["N", 14.64, -1.69, 4.31], ["N", 14.64, -1.68, 7.17], ["N", 13.18, 0.86, -1.44], ["N", 13.17, 0.85, 1.44], ["N", 13.18, 0.84, 4.31], ["N", 13.18, 0.85, 7.17], ["N", 13.18, 0.85, 10.03], ["N", 11.72, 3.39, -4.3], ["N", 11.72, 3.38, -1.43], ["N", 11.72, 3.39, 1.44], ["N", 11.71, 3.38, 4.3], ["N", 11.71, 3.38, 7.17], ["N", 11.71, 3.38, 10.04], ["N", 10.26, 5.93, -1.43], ["N", 10.26, 5.92, 1.44], ["N", 10.25, 5.92, 4.3], ["N", 10.25, 5.92, 7.17], ["N", 10.25, 5.92, 10.03], ["N", 8.8, 8.45, 4.3], ["N", 2.93, -1.69, 1.44], ["N", 17.57, -1.68, 1.44], ["N", 17.57, -1.69, 4.31], ["N", 16.11, 0.85, 1.44], ["N", 16.11, 0.84, 4.3], ["N", 16.11, 0.84, 7.17], ["N", 8.79, 8.46, 1.43], ["N", 14.65, 3.38, -1.44], ["N", 14.64, 3.38, 1.43], ["N", 14.64, 3.37, 4.3], ["N", 14.64, 3.38, 7.18], ["N", 14.65, 3.38, 10.04], ["N", 8.79, -6.76, 7.17], ["N", 13.18, 5.91, -1.43], ["N", 13.18, 5.92, 1.43], ["N", 13.17, 5.92, 4.3], ["N", 13.17, 5.92, 7.18], ["N", 7.32, -4.23, 4.3], ["N", 11.71, 8.45, 1.43], ["N", 5.86, -1.69, -1.43], ["N", 5.86, -1.69, 1.43], ["N", 19.03, 0.84, 4.3], ["N", 11.71, 8.46, -1.43], ["N", 17.57, 3.38, 1.43], ["N", 17.58, 3.37, 4.3], ["N", 17.56, 3.37, 7.18], ["N", 11.72, -6.77, 4.31], ["N", 16.11, 5.92, 1.42], ["N", 10.24, -4.23, 1.44], ["N", 14.64, 8.45, -1.43], ["N", 8.78, -1.69, -4.31], ["N", 8.78, -1.68, -1.44], ["N", 20.49, 3.38, 4.3], ["N", 14.64, -6.78, 1.44], ["N", 13.18, -4.24, -1.45], ["N", 11.71, -1.69, -4.32], ["Ta", 5.86, 10.14, 5.73], ["Ta", 5.86, -5.07, 5.74], ["Ta", 4.39, -2.54, 2.87], ["Ta", 8.79, 10.14, 2.87], ["Ta", 2.93, 0.0, 0.0], ["Ta", 2.93, 0.0, 2.87], ["Ta", 8.78, -5.07, 2.87], ["Ta", 8.79, -5.07, 5.74], ["Ta", 8.79, -5.07, 8.61], ["Ta", 7.32, -2.54, 0.0], ["Ta", 7.32, -2.54, 2.87], ["Ta", 7.32, -2.53, 5.74], ["Ta", 11.71, 10.15, 0.0], ["Ta", 5.86, 0.0, -2.87], ["Ta", 5.86, 0.0, 0.0], ["Ta", 5.86, 0.0, 2.87], ["Ta", 5.86, 0.0, 5.74], ["Ta", 4.39, 2.54, 0.0], ["Ta", 4.39, 2.54, 2.87], ["Ta", 10.25, -2.54, 11.47], ["Ta", 11.71, -5.08, 0.0], ["Ta", 11.71, -5.07, 2.87], ["Ta", 11.71, -5.07, 5.74], ["Ta", 10.24, -2.54, -2.87], ["Ta", 10.25, -2.54, 0.0], ["Ta", 10.25, -2.53, 2.87], ["Ta", 10.25, -2.53, 5.74], ["Ta", 10.25, -2.54, 8.61], ["Ta", 8.78, -0.01, -5.74], ["Ta", 8.78, 0.0, -2.87], ["Ta", 8.78, 0.0, 0.0], ["Ta", 8.78, 0.0, 2.87], ["Ta", 8.79, 0.0, 5.74], ["Ta", 8.79, 0.0, 8.61], ["Ta", 7.32, 2.54, -2.87], ["Ta", 7.32, 2.54, 0.0], ["Ta", 7.32, 2.54, 2.87], ["Ta", 7.32, 2.54, 5.74], ["Ta", 5.86, 5.07, 0.0], ["Ta", 5.86, 5.07, 2.87], ["Ta", 5.86, 5.07, 5.74], ["Ta", 14.64, -5.07, 0.0], ["Ta", 14.64, -5.08, 2.86], ["Ta", 13.18, -2.54, -2.87], ["Ta", 13.18, -2.54, 0.0], ["Ta", 13.18, -2.54, 2.87], ["Ta", 13.18, -2.54, 5.74], ["Ta", 11.71, 0.0, -2.87], ["Ta", 11.71, 0.0, 0.0], ["Ta", 11.71, 0.0, 2.87], ["Ta", 11.71, 0.0, 5.74], ["Ta", 11.72, 0.0, 8.61], ["Ta", 11.72, 0.0, 11.48], ["Ta", 10.25, 2.54, -5.74], ["Ta", 10.25, 2.54, -2.87], ["Ta", 10.25, 2.54, 0.0], ["Ta", 10.25, 2.54, 2.87], ["Ta", 10.25, 2.54, 5.74], ["Ta", 10.25, 2.53, 8.61], ["Ta", 8.79, 5.07, -2.87], ["Ta", 8.79, 5.07, 0.0], ["Ta", 8.79, 5.07, 2.87], ["Ta", 8.79, 5.07, 5.74], ["Ta", 8.78, 5.07, 8.61], ["Ta", 7.32, 7.61, 2.87], ["Ta", 7.32, 7.61, 5.73], ["Ta", 16.11, -2.53, 0.0], ["Ta", 16.11, -2.54, 2.87], ["Ta", 14.64, 0.0, 0.0], ["Ta", 14.64, 0.0, 2.87], ["Ta", 14.64, 0.0, 5.74], ["Ta", 14.64, 0.0, 8.61], ["Ta", 13.18, 2.54, -2.87], ["Ta", 13.18, 2.54, 0.0], ["Ta", 13.18, 2.53, 2.87], ["Ta", 13.18, 2.53, 5.74], ["Ta", 13.18, 2.53, 8.61], ["Ta", 13.18, 2.53, 11.48], ["Ta", 11.72, 5.07, -2.87], ["Ta", 11.72, 5.07, 0.0], ["Ta", 11.71, 5.07, 2.87], ["Ta", 11.71, 5.07, 5.74], ["Ta", 11.71, 5.07, 8.61], ["Ta", 10.25, 7.61, 0.0], ["Ta", 10.25, 7.61, 2.87], ["Ta", 10.25, 7.61, 5.74], ["Ta", 17.57, 0.0, 2.87], ["Ta", 17.57, 0.0, 5.74], ["Ta", 16.11, 2.54, 0.0], ["Ta", 16.11, 2.53, 2.87], ["Ta", 16.11, 2.53, 5.74], ["Ta", 16.11, 2.53, 8.61], ["Ta", 14.64, 5.07, 0.0], ["Ta", 14.64, 5.07, 2.87], ["Ta", 14.64, 5.07, 5.73], ["Ta", 13.18, 7.61, -2.88], ["Ta", 13.18, 7.61, 0.0], ["Ta", 13.18, 7.61, 2.87], ["Ta", 19.04, 2.53, 2.87], ["Ta", 19.04, 2.53, 5.74], ["Ta", 17.57, 5.07, 2.87], ["Ta", 16.11, 7.61, 0.0]]}, "notes_on_the_results": {"doubts": ["This method couldn't resolve the resistivity, so none is given. The perfect crystal should give zero, but on average over the functionals it gives over half as much as these cells, as the fit can take low transitions between a crystal's own bands for scattering."]}, "run_times": ["relaxations with the learned potential PET-MAD, and not DFT, 4 runs (204 atoms): 27 to 62 s each on 4 vCPUs (AMD EPYC).", "PBEsol relaxation, in VASP, 4 runs (204 atoms): 701 to 914 s each on 32 vCPUs (AMD EPYC).", "r²SCAN single point with optical matrix elements, in VASP, 6 runs (204 atoms): 844 to 1,546 s each on 32 vCPUs (AMD EPYC, Intel Xeon).", "PBEsol single point with optical matrix elements, in VASP, 6 runs (204 atoms): 703 to 1,326 s each on 32 vCPUs (AMD EPYC, Intel Xeon).", "LDA single point with optical matrix elements, in VASP, 6 runs (204 atoms): 591 to 1,063 s each on 32 vCPUs (AMD EPYC, Intel Xeon)."]}